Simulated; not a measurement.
{"formula": "Fe4Ni5Pt4", "space_group": "I4/m", "property": "plasma frequency and Fermi velocity", "method": {"name": "r²SCAN", "program": "The DFT code and BoltzTraP2 26.3.1", "known_error": "In our tests on 28 metals, its plasma frequencies missed the measured ones by 13% in the median and were mostly too high, most of all in the magnets Fe and FeSn, at 1.7 and 2.6 times the measured."}, "notes": ["BoltzTraP2 interpolated the bands from 3515 irreducible k-points. The sums over the Fermi surface are at 300 K, without spin–orbit coupling. The plasma frequency is Drude's, unscreened. All electrons are taken to have one mean free path λ, which isn't calculated. Correlations that make electrons heavier are left out.", "These are the figures of the magnetic order that is given, and can change much with that order.", "The remaining notes are on the crystal's structure and ground state.", "r²SCAN puts the magnetic metals Cr, Fe and Co too low in energy beside many of their compounds, so one that has been made can seem unstable, most of all where that element is among its competing phases.", "r²SCAN can give a metal moments that are too large, or that the real one lacks, and can choose the wrong order."], "values": {"plasma_frequency_eV": 4.66, "rms_fermi_velocity_1e5_m_per_s": 4.72, "resistivity_times_mean_free_path_1e-16_ohm_m2": 14.4, "lowest_plasma_frequency_eV": 4.56, "highest_plasma_frequency_eV": 4.86, "resistivity_times_mean_free_path_along_best_axis_1e-16_ohm_m2": 10.8, "resistivity_times_mean_free_path_along_worst_axis_1e-16_ohm_m2": 17.3, "spin_polarisation_of_current_percent": 73}, "structure": {"cell": {"a": 9.427, "c": 3.713}, "sites": [["Fe", "8h", 0.139, 0.2217, 0], ["Ni", "2a", 0, 0, 0], ["Ni", "8h", 0.319, 0.4555, 0], ["Pt", "8h", 0.0909, 0.6273, 0]], "relaxed_in": "r²SCAN", "starting_structure": "a calculated one from the Alexandria database"}, "ground_state": {"method": "r²SCAN", "program": "dft", "energy_above_hull_meV_per_atom": 60, "magnetic_order": "ferromagnetic"}, "notes_on_the_results": {"notes": ["The plasma frequency is 4.56 eV in the ab plane and 4.86 along c, with a root mean square of 4.66.", "The resistivity times λ is 17.3 × 10⁻¹⁶ Ω m² in the ab plane and 10.8 along c, with a harmonic mean of 14.4.", "The mean plasma frequency is 4.33 eV for the majority spin and 1.72 eV for the minority spin, which add in squares. In these sums the two spins have 0.13 and 0.34 states per eV and atom, with root-mean-square velocities of 8.29 and 2.05 × 10⁵ m/s. With one relaxation time, the current's spin polarisation is 73%, in favour of the majority spin."]}, "run_times": {"this_property": ["r²SCAN single point with band energies, 29 runs (13 atoms, 648 k-points, spin-polarised): from 35 s to 3.1 min (both of those: bands at 160 k-points) on 16 vCPUs (Intel Xeon), summing to 29 min.", "BoltzTraP2, band interpolation and Boltzmann transport, 4 runs (13 atoms, 16 bands): from 29 s (96 irreducible k-points) to 42 s (1,311 irreducible k-points) on 4 vCPUs, summing to 2.2 min.", "BoltzTraP2, band interpolation and Boltzmann transport (13 atoms, 17 bands, 3,515 irreducible k-points): 57 s on 32 vCPUs (AMD EPYC).", "Together these used 8.3 vCPU-hours."]}}